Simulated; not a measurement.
{"formula": "YI3", "space_group": "R-3", "property": "Bader charges", "method": {"name": "r²SCAN+rVV10, with Bader's analysis of the density", "program": "our DFT code", "known_error": "In our tests on over 100 crystals, our DFT code's and VASP's mean charges of an element differed by 0.01 e in the median, and by about 0.3 e at most, in perchlorates, where our DFT code's match a calculation with all the electrons."}, "notes": ["A Bader charge is not an oxidation state: in a salt it's usually smaller, and in an alloy it also counts how the atoms share the space.", "Our own script averages the atoms' charges, and gives any maximum of the density on a bond between two like atoms of a non-metal or metalloid to those atoms.", "The values leave out spin–orbit coupling.", "The remaining notes are on the crystal's structure and ground state.", "The gap of a halide in r²SCAN+rVV10 is typically 25 to 35% too narrow, by our tests.", "With spin–orbit coupling a gap in r²SCAN+rVV10 is usually too narrow, so it needn't be nearer the real one than the gap without."], "structure": {"cell": {"a": 7.493, "c": 20.812}, "sites": [["Y", "6c", 0, 0, 0.1663], ["I", "18f", 0.0009, 0.3423, 0.4158]], "relaxed_in": "r²SCAN+rVV10", "starting_structure": "a measured one from the Crystallography Open Database"}, "values": {"mean_charges_e": {"Y": 1.97, "I": -0.66}, "mean_basin_volumes_Å3": {"Y": 15.8, "I": 50.5}}, "ground_state": {"method": "r²SCAN+rVV10", "program": "our DFT code", "energy_above_hull_meV_per_atom": 0, "magnetic_order": "none"}, "run_times": {"this_property": ["Our DFT code, r²SCAN+rVV10 single point with Bader charges (8 atoms, 5×5×5 k-mesh): 26 s on 4 vCPUs (AMD EPYC)."]}}